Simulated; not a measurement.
{"formula": "CrMnB4", "space_group": "P6/mmm", "property": "relaxed structure and formation energy", "method": {"name": "r²SCAN", "program": "dft", "known_error": "On magnetic metals in our tests, it missed measured formation enthalpies by 0.08 eV per atom and volumes by 2% on average. Its competing phases and elements may have used any of our builds. Put on one zero, their energies agreed within 0.13 meV per atom in nine of ten, but about one magnetic run in fifty ended in another state."}, "notes": ["A learned potential took the relaxation's first steps, and DFT finished it. No distortion of lower symmetry was looked for, except any that an order of spins or orbitals brings, so the crystal may be unstable against one.", "The hull is built from a list of measured and predicted phases of these elements, in the same method. Most of those were relaxed by a learned potential and then loosely by DFT, which in a few left the potential's cell as it was.", "In our tests the cohesive energies of 22 transition metals missed by 0.4 eV per atom on average, and a compound carries its elements' errors in proportion.", "The states at the Fermi level are averaged over about 0.1 eV.", "Our list of phases has no other structure of this formula, so none was compared.", "r²SCAN puts the magnetic metals Cr, Fe and Co too low in energy beside many of their compounds, so one that has been made can seem unstable, most of all where that element is among its competing phases. In our tests, the formation energies of CoSb, Co₂P, Zr₂Co, HfCo₂, FeGe, FeSi and Cr₃Si lay about 0.1 to 0.2 eV per atom above measured ones, but those of Pt's alloys with Cr or Fe (CrPt₃, FePt, FePt₃ and Fe₃Pt) lay about as far below.", "r²SCAN can give a metal moments that are too large, or that the real one lacks, and can choose the wrong order."], "values": {"formation_energy_eV_per_atom": -0.348, "energy_above_hull_meV_per_atom": 11, "cohesive_energy_eV_per_atom": 5.59, "band_gap_eV": 0.0, "states_at_fermi_level_per_eV_per_atom": 0.27, "unenhanced_sommerfeld_coefficient_mJ_per_K2_per_mol_of_atoms": 0.65, "density_g_per_cm3": 5.28, "volume_Å3_per_atom": 7.87, "magnetic_order": "ferrimagnetic", "kind_of_order_is_decided_in_this_method": true, "net_moment_μB_per_formula_unit": 0.67, "dimensions_of_bonding": 3, "is_polar": false, "nearest_neighbours_Å": {"B–B": 1.74, "Cr–B": 2.29, "Mn–B": 2.31}, "neighbours": {"Cr": "12 B at 2.29 Å, 6 Cr at 3.01 Å and 2 Mn at 3.01 Å", "Mn": "12 B at 2.31 Å, 6 Mn at 3.01 Å and 2 Cr at 3.01 Å", "B": "3 B at 1.74 Å, 3 Cr at 2.29 Å and 3 Mn at 2.31 Å"}, "lowest_mixture_of_other_formulas": [{"formula": "CrB4", "space_group": "Pnnm", "share_of_atoms": 0.417, "formation_energy_eV_per_atom": -0.271, "structure_is_from": "the Materials Project"}, {"formula": "CrMnB3", "space_group": "Cmcm", "share_of_atoms": 0.417, "formation_energy_eV_per_atom": -0.403, "structure_is_from": "OQMD"}, {"formula": "MnB", "space_group": "Pnma", "share_of_atoms": 0.167, "formation_energy_eV_per_atom": -0.468, "structure_is_from": "the Materials Project"}], "energy_above_that_mixture_meV_per_atom": 11}, "structure": {"cell": {"a": 3.01, "c": 6.021}, "sites": [["Cr", "1a", 0, 0, 0], ["Mn", "1b", 0, 0, 0.5], ["B", "4h", "1/3", "2/3", 0.2471]], "relaxed_in": "r²SCAN", "before_relaxation": {"source": "a calculated one from the Open Quantum Materials Database", "space_group": "P6/mmm", "cell": {"a": 2.967, "c": 5.947}, "sites": [["Cr", "1a", 0, 0, 0], ["Mn", "1b", 0, 0, 0.5], ["B", "4h", "1/3", "2/3", 0.2509]]}}, "notes_on_the_results": {"notes": ["The formation energy is relative to antiferromagnetic bcc Cr, antiferromagnetic δ-Mn (lower in r²SCAN than its usual form) and α-rhombohedral B.", "Its electrons could fill whole bands, but these overlap the next by at least 1.38 eV."]}, "run_times": {"relaxation_and_ground_state": ["The learned potential PET-OMat, first guess at the structure, which DFT may not use (6 atoms): 7 s on 4 vCPUs (Intel Xeon).", "r²SCAN single point, 14 runs: from 7 s (6 atoms, 864 k-points, spin-polarised, light settings) to 18 s (6 atoms, 2,312 k-points, spin-polarised) on 4 vCPUs (Intel Xeon), summing to 2.5 min.", "r²SCAN single point, 4 runs (spin-polarised, light settings): from 4 s (12 atoms, 432 k-points) to 19 s (24 atoms, 216 k-points) on 16 vCPUs (Intel Xeon), summing to 44 s.", "r²SCAN relaxation, 2 runs (spin-polarised): 4 s (6 atoms, 1,183 k-points, 7 steps) and 5 s (12 atoms, 400 k-points, 6 steps) on 16 vCPUs (AMD EPYC).", "r²SCAN relaxation (6 atoms, 882 k-points, spin-polarised, 5 steps): 17 s on 4 vCPUs (Intel Xeon).", "r²SCAN single point with band energies (6 atoms, 2,048 k-points, bands at 330 k-points, spin-polarised): 4 s on 16 vCPUs (AMD EPYC).", "Together these used 27 vCPU-minutes."]}}